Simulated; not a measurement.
{"material": "amorphous La₀.₉Si₀.₁O₁.₅₅ on Si", "family": "amorphous insulators on silicon, germanium and other cubic channels", "design": {"channel": "Si", "host": "La", "guest": "Si", "share": 0.1, "nitrogen": 0}, "what": "one periodic stack of partly crystallised La₀.₉Si₀.₁O₁.₅₅ and Si(001), with two interfaces", "formula": "La36O78Si92", "method": "A stack is periodic, with two abrupt interfaces on Si(001), and has no native oxide, interlayer, hydrogen or fixed charge. The insulator has just enough extra anions to take the electrons of the faces' cut bonds. The insulator was melted and quenched between the faces by the learned potential PET-MAD, with every mass set to 25 u, under restraints that keep the channel whole, its back bonds free of anions, the anions apart and the film unpolarised. Then r²SCAN relaxed it for up to about eight steps at one k-point, with the channel's inner planes held, and lined up the two sides by the potentials at their atoms. The insulator's edges are medians over 6 cells of the glass alone, which PET-MAD quenched and r²SCAN relaxed. They are from PBE0 with 1/ε∞ of exact exchange, in one snapshot of PET-MAD's zero-point and 300 K vibrations. The channel's edges are HSE06's at r²SCAN's lattice, with the valence edge raised as spin–orbit coupling raises r²SCAN's. The code is our DFT code, but for the channel's lattice and spin–orbit shift and the glass's ε∞, which are VASP's.", "check_against_measurements": {"summary": "This method failed its check, against internal photoemission from one group on 12 channels and photoemission from seven groups on silicon. Between channels, a change in the insulator's conduction edge over the channel's valence edge was 0.68 eV off (root mean square), where 0.5 was allowed and predicting no change gives 0.70. A change of insulator was 0.69 eV off for electrons, against 0.64, and 0.87 for holes, against 0.92. Without silica, both were about twice as far off as predicting no change. Against internal photoemission, the conduction edges of insulators other than silica lay 0.5 eV too low on silicon, on average, and 0.5 eV too high on germanium. Barriers for holes were 0.7 eV too high on average, and Al₂O₃'s and HfO₂'s on silicon 0.9 to 2.3 eV too high. Nine of the alloy channels weren't compared, SiGe among them. The channel's gap, which the barrier for electrons subtracts, is unchecked, as are the density, the permittivity and the bonds.", "properties": {}}, "caveats": ["The potential feels no long-range field, and it sets where the ions near the interface end up, and so the interface's dipole. Melting eight pairs again in r²SCAN moved their mean barriers by up to 0.7 eV, and the standard errors leave that out.", "A stack has a gap if r²SCAN gives it over 0.3 eV at its one k-point. The others are averaged in, and the mean is unsound if they are the majority.", "By our own rule, a cell is partly crystallised if its cations' strongest Bragg peak is over half a perfect crystal's. Glassy ones have 0.15 to 0.4 of it, and some lie between.", "The hybrid's gaps of these glasses can miss those of real films by about 2 eV either way. Silica's is 9.9 eV against a measured 8.9 (Afanas'ev and Stesmans, 2000)."], "against_photoemission": "This very pair wasn't compared. In the check's AlLaO₃ on Si, the insulator's conduction edge over the channel's valence edge is within 0.1 eV of one group's measured value, and the barrier for holes is 0.36 eV above what follows from that group's gap of the insulator. In the check's LaLuO₃ on Si, the insulator's conduction edge over the channel's valence edge is 0.12 eV below one group's measured value, and the barrier for holes is 0.21 eV above what follows from that group's gap of the insulator. In the check's LaScO₃ on Si, the insulator's conduction edge over the channel's valence edge is 0.18 eV below one group's measured value, and the barrier for holes is within 0.1 eV of what follows from that group's gap of the insulator. This design may miss by another amount.", "this_stack": {"electron_barrier_ev": 1.92, "hole_barrier_ev": 2.405, "r2scan_gap_at_one_k_point_ev": 1.217}, "mean_of_all_stacks": {"electron_barrier_ev": 1.986, "hole_barrier_ev": 2.338, "percent_with_a_gap": 100.0}, "partly_crystallised": true, "strongest_bragg_peak_of_the_cations": 0.585, "mean_atom_of_the_channel_faces": {"bonds_to_insulator_anions": 2.0, "bonds_to_insulator_cations": 0.0, "bonds_along_the_face": 0.0, "share_with_under_four_bonds": 0.0}, "largest_force_left_ev_angstrom": 0.78, "quench_ps": 14.1, "structure_from_learned_potential": {"lattice_angstrom": [[10.88, 0.0, 0.0], [0.0, 10.88, 0.0], [0.0, 0.0, 31.232]], "sites_fractional": [["Si", 0.029, 0.0229, 0.4378], ["Si", 0.2359, 0.2338, 0.4347], ["Si", 0.9921, 0.4782, 0.4363], ["Si", 0.2743, 0.7689, 0.4375], ["Si", 0.489, 0.98, 0.431], ["Si", 0.7752, 0.274, 0.4354], ["Si", 0.5322, 0.5221, 0.4376], ["Si", 0.7436, 0.7269, 0.434], ["Si", 0.1274, 0.3715, 0.3912], ["Si", 0.3778, 0.1256, 0.3913], ["Si", 0.1291, 0.8751, 0.3943], ["Si", 0.3812, 0.624, 0.3948], ["Si", 0.6323, 0.3794, 0.3923], ["Si", 0.8815, 0.1261, 0.3941], ["Si", 0.6327, 0.8695, 0.3912], ["Si", 0.883, 0.6191, 0.3919], ["Si", 0.0006, 0.2497, 0.3479], ["Si", 0.2504, 0.0001, 0.3484], ["Si", 0.0026, 0.7519, 0.3497], ["Si", 0.2532, 0.5016, 0.3499], ["Si", 0.5032, 0.2535, 0.3492], ["Si", 0.754, 0.0021, 0.3495], ["Si", 0.5006, 0.7491, 0.3484], ["Si", 0.7537, 0.5019, 0.3475], ["Si", 0.125, 0.125, 0.3048], ["Si", 0.375, 0.375, 0.3048], ["Si", 0.125, 0.625, 0.3048], ["Si", 0.375, 0.875, 0.3048], ["Si", 0.625, 0.125, 0.3048], ["Si", 0.875, 0.375, 0.3048], ["Si", 0.625, 0.625, 0.3048], ["Si", 0.875, 0.875, 0.3048], ["Si", 0.0, 0.0, 0.2613], ["Si", 0.25, 0.25, 0.2613], ["Si", 0.0, 0.5, 0.2613], ["Si", 0.25, 0.75, 0.2613], ["Si", 0.5, 0.0, 0.2613], ["Si", 0.75, 0.25, 0.2613], ["Si", 0.5, 0.5, 0.2613], ["Si", 0.75, 0.75, 0.2613], ["Si", 0.125, 0.375, 0.2177], ["Si", 0.375, 0.125, 0.2177], ["Si", 0.125, 0.875, 0.2177], ["Si", 0.375, 0.625, 0.2177], ["Si", 0.625, 0.375, 0.2177], ["Si", 0.875, 0.125, 0.2177], ["Si", 0.625, 0.875, 0.2177], ["Si", 0.875, 0.625, 0.2177], ["Si", 0.0, 0.25, 0.1742], ["Si", 0.25, 0.0, 0.1742], ["Si", 0.0, 0.75, 0.1742], ["Si", 0.25, 0.5, 0.1742], ["Si", 0.5, 0.25, 0.1742], ["Si", 0.75, 0.0, 0.1742], ["Si", 0.5, 0.75, 0.1742], ["Si", 0.75, 0.5, 0.1742], ["Si", 0.125, 0.125, 0.1306], ["Si", 0.375, 0.375, 0.1306], ["Si", 0.125, 0.625, 0.1306], ["Si", 0.375, 0.875, 0.1306], ["Si", 0.625, 0.125, 0.1306], ["Si", 0.875, 0.375, 0.1306], ["Si", 0.625, 0.625, 0.1306], ["Si", 0.875, 0.875, 0.1306], ["Si", 0.0023, 0.9999, 0.0871], ["Si", 0.2508, 0.2456, 0.0856], ["Si", 0.0024, 0.5017, 0.0867], ["Si", 0.2474, 0.7503, 0.0857], ["Si", 0.4986, 0.003, 0.0853], ["Si", 0.747, 0.2497, 0.0874], ["Si", 0.4998, 0.502, 0.0865], ["Si", 0.7515, 0.746, 0.087], ["Si", 0.1217, 0.3699, 0.0433], ["Si", 0.3725, 0.1244, 0.038], ["Si", 0.1234, 0.8776, 0.0411], ["Si", 0.3735, 0.6248, 0.0417], ["Si", 0.6239, 0.3751, 0.0433], ["Si", 0.872, 0.122, 0.0452], ["Si", 0.6265, 0.8717, 0.0445], ["Si", 0.8805, 0.6273, 0.042], ["Si", 0.9757, 0.2606, 0.0012], ["Si", 0.2617, 0.9794, 0.9936], ["Si", 0.9785, 0.7761, 0.9968], ["Si", 0.2648, 0.4751, 0.0008], ["Si", 0.4818, 0.2738, 0.9974], ["Si", 0.7658, 0.9811, 0.0022], ["Si", 0.4851, 0.771, 0.9999], ["Si", 0.7727, 0.4803, 0.0024], ["O", 0.8814, 0.3771, 0.4517], ["O", 0.5372, 0.028, 0.4773], ["O", 0.1471, 0.7883, 0.8693], ["La", 0.9129, 0.3932, 0.5358], ["O", 0.5445, 0.2915, 0.6443], ["La", 0.59, 0.9135, 0.9087], ["O", 0.8437, 0.8597, 0.5588], ["O", 0.0329, 0.7407, 0.9501], ["La", 0.794, 0.5755, 0.8907], ["O", 0.6906, 0.6687, 0.6168], ["O", 0.2197, 0.2955, 0.8724], ["O", 0.8601, 0.9928, 0.7812], ["La", 0.0729, 0.3829, 0.911], ["O", 0.0184, 0.2123, 0.9547], ["La", 0.9096, 0.6171, 0.6342], ["O", 0.4831, 0.4641, 0.4818], ["La", 0.4212, 0.3936, 0.8968], ["O", 0.8244, 0.2514, 0.6941], ["La", 0.0853, 0.9285, 0.7763], ["O", 0.9151, 0.8205, 0.6612], ["La", 0.1173, 0.1104, 0.5407], ["O", 0.1977, 0.3867, 0.6507], ["O", 0.7159, 0.4255, 0.5659], ["O", 0.1478, 0.907, 0.5674], ["O", 0.2357, 0.7322, 0.4861], ["O", 0.8736, 0.8845, 0.9825], ["O", 0.4618, 0.1377, 0.8613], ["La", 0.8904, 0.1705, 0.8233], ["O", 0.8408, 0.3634, 0.7684], ["O", 0.4334, 0.9252, 0.6041], ["O", 0.1724, 0.6605, 0.7961], ["O", 0.7271, 0.5347, 0.9578], ["O", 0.0337, 0.0302, 0.71], ["O", 0.6194, 0.1166, 0.567], ["La", 0.7601, 0.0151, 0.5162], ["La", 0.6131, 0.6624, 0.7068], ["La", 0.9174, 0.5765, 0.7663], ["O", 0.633, 0.4201, 0.8841], ["O", 0.3816, 0.8775, 0.4457], ["O", 0.3445, 0.5955, 0.8775], ["La", 0.231, 0.4117, 0.7999], ["O", 0.0337, 0.5604, 0.8577], ["La", 0.738, 0.8184, 0.8065], ["O", 0.4345, 0.6071, 0.6617], ["O", 0.5023, 0.1208, 0.7724], ["O", 0.8856, 0.3459, 0.8781], ["La", 0.3772, 0.745, 0.8225], ["La", 0.657, 0.892, 0.6123], ["O", 0.7492, 0.5908, 0.8174], ["La", 0.015, 0.777, 0.5248], ["Si", 0.554, 0.1048, 0.8215], ["La", 0.2714, 0.7264, 0.9293], ["O", 0.9855, 0.978, 0.4853], ["O", 0.3733, 0.3773, 0.9851], ["La", 0.2675, 0.0506, 0.869], ["La", 0.2287, 0.5805, 0.6986], ["O", 0.3394, 0.0971, 0.5384], ["O", 0.8291, 0.0738, 0.8845], ["La", 0.7622, 0.2311, 0.6154], ["La", 0.7095, 0.6647, 0.5385], ["O", 0.1379, 0.3607, 0.5609], ["La", 0.3289, 0.7451, 0.6194], ["La", 0.2851, 0.4888, 0.5201], ["O", 0.2119, 0.9922, 0.9446], ["La", 0.4353, 0.2802, 0.7202], ["Si", 0.0834, 0.6887, 0.8377], ["La", 0.4173, 0.9416, 0.7275], ["O", 0.7163, 0.2221, 0.479], ["O", 0.1219, 0.6818, 0.6332], ["O", 0.5255, 0.7379, 0.9516], ["O", 0.2895, 0.9309, 0.796], ["O", 0.8692, 0.3664, 0.986], ["O", 0.6027, 0.8701, 0.6879], ["O", 0.1342, 0.1284, 0.4522], ["O", 0.6381, 0.6264, 0.4527], ["O", 0.0498, 0.5202, 0.4818], ["La", 0.7392, 0.2428, 0.921], ["O", 0.2094, 0.2425, 0.7562], ["O", 0.8098, 0.7758, 0.4771], ["O", 0.5251, 0.7514, 0.7675], ["O", 0.4293, 0.3923, 0.8225], ["O", 0.1332, 0.178, 0.6168], ["O", 0.5992, 0.8416, 0.5381], ["O", 0.8113, 0.5032, 0.699], ["O", 0.3728, 0.1063, 0.6839], ["O", 0.6734, 0.1966, 0.8269], ["O", 0.9698, 0.3718, 0.6192], ["O", 0.3914, 0.8684, 0.8843], ["Si", 0.7747, 0.3685, 0.7204], ["O", 0.2541, 0.8256, 0.6944], ["La", 0.0706, 0.2564, 0.7049], ["La", 0.8117, 0.963, 0.7069], ["O", 0.3735, 0.8739, 0.9886], ["O", 0.533, 0.2448, 0.9499], ["O", 0.3511, 0.4708, 0.7409], ["O", 0.7988, 0.7439, 0.7395], ["O", 0.6282, 0.3838, 0.7304], ["La", 0.4009, 0.8991, 0.5277], ["La", 0.9556, 0.9156, 0.9004], ["La", 0.0912, 0.9131, 0.648], ["O", 0.2901, 0.2968, 0.4772], ["O", 0.6982, 0.0395, 0.9609], ["O", 0.0783, 0.4678, 0.7342], ["O", 0.7666, 0.7987, 0.885], ["O", 0.9057, 0.1784, 0.5498], ["O", 0.9168, 0.6078, 0.5582], ["La", 0.4089, 0.1487, 0.6112], ["O", 0.0623, 0.036, 0.8415], ["O", 0.5931, 0.9611, 0.8307], ["Si", 0.1138, 0.3295, 0.6118], ["O", 0.9661, 0.7637, 0.8169], ["La", 0.5307, 0.4764, 0.6065], ["La", 0.502, 0.239, 0.508], ["La", 0.6314, 0.4079, 0.8096], ["O", 0.2091, 0.5186, 0.9549], ["O", 0.3953, 0.6216, 0.5648], ["O", 0.7813, 0.0422, 0.64], ["O", 0.414, 0.3486, 0.563]]}, "structure_after_r2scan": {"lattice_angstrom": [[10.88, 0.0, 0.0], [0.0, 10.88, 0.0], [0.0, 0.0, 31.232]], "sites_fractional": [["Si", 0.0334, 0.0247, 0.437], ["Si", 0.2409, 0.235, 0.434], ["Si", 0.9955, 0.4818, 0.4347], ["Si", 0.2758, 0.771, 0.4378], ["Si", 0.4901, 0.9825, 0.4314], ["Si", 0.7771, 0.2747, 0.4337], ["Si", 0.5324, 0.5239, 0.4371], ["Si", 0.7474, 0.7328, 0.4337], ["Si", 0.1302, 0.3723, 0.3908], ["Si", 0.3788, 0.1248, 0.3907], ["Si", 0.132, 0.8766, 0.3939], ["Si", 0.3807, 0.6253, 0.3948], ["Si", 0.6305, 0.3787, 0.3921], ["Si", 0.8834, 0.1259, 0.3936], ["Si", 0.6337, 0.8729, 0.3914], ["Si", 0.8854, 0.6235, 0.3915], ["Si", 0.0021, 0.2508, 0.3476], ["Si", 0.2517, 0.0006, 0.3478], ["Si", 0.0046, 0.754, 0.349], ["Si", 0.2543, 0.5026, 0.3493], ["Si", 0.5031, 0.2533, 0.3487], ["Si", 0.7548, 0.003, 0.349], ["Si", 0.5019, 0.7502, 0.3486], ["Si", 0.7542, 0.503, 0.3478], ["Si", 0.125, 0.125, 0.3048], ["Si", 0.375, 0.375, 0.3048], ["Si", 0.125, 0.625, 0.3048], ["Si", 0.375, 0.875, 0.3048], ["Si", 0.625, 0.125, 0.3048], ["Si", 0.875, 0.375, 0.3048], ["Si", 0.625, 0.625, 0.3048], ["Si", 0.875, 0.875, 0.3048], ["Si", 0.0, 0.0, 0.2613], ["Si", 0.25, 0.25, 0.2613], ["Si", 0.0, 0.5, 0.2613], ["Si", 0.25, 0.75, 0.2613], ["Si", 0.5, 0.0, 0.2613], ["Si", 0.75, 0.25, 0.2613], ["Si", 0.5, 0.5, 0.2613], ["Si", 0.75, 0.75, 0.2613], ["Si", 0.125, 0.375, 0.2177], ["Si", 0.375, 0.125, 0.2177], ["Si", 0.125, 0.875, 0.2177], ["Si", 0.375, 0.625, 0.2177], ["Si", 0.625, 0.375, 0.2177], ["Si", 0.875, 0.125, 0.2177], ["Si", 0.625, 0.875, 0.2177], ["Si", 0.875, 0.625, 0.2177], ["Si", 0.0, 0.25, 0.1742], ["Si", 0.25, 0.0, 0.1742], ["Si", 0.0, 0.75, 0.1742], ["Si", 0.25, 0.5, 0.1742], ["Si", 0.5, 0.25, 0.1742], ["Si", 0.75, 0.0, 0.1742], ["Si", 0.5, 0.75, 0.1742], ["Si", 0.75, 0.5, 0.1742], ["Si", 0.125, 0.125, 0.1306], ["Si", 0.375, 0.375, 0.1306], ["Si", 0.125, 0.625, 0.1306], ["Si", 0.375, 0.875, 0.1306], ["Si", 0.625, 0.125, 0.1306], ["Si", 0.875, 0.375, 0.1306], ["Si", 0.625, 0.625, 0.1306], ["Si", 0.875, 0.875, 0.1306], ["Si", 0.0029, 0.9994, 0.0885], ["Si", 0.2505, 0.2472, 0.0864], ["Si", 0.0013, 0.5024, 0.0865], ["Si", 0.2489, 0.75, 0.0864], ["Si", 0.4962, 0.006, 0.0864], ["Si", 0.7463, 0.251, 0.0881], ["Si", 0.5005, 0.501, 0.0865], ["Si", 0.7512, 0.7469, 0.0876], ["Si", 0.1242, 0.3715, 0.044], ["Si", 0.3719, 0.128, 0.0386], ["Si", 0.1246, 0.8786, 0.0431], ["Si", 0.3778, 0.6283, 0.0423], ["Si", 0.6227, 0.3726, 0.0429], ["Si", 0.8757, 0.1251, 0.0479], ["Si", 0.6268, 0.8778, 0.0474], ["Si", 0.8785, 0.6291, 0.0418], ["Si", 0.9804, 0.2576, 0.0024], ["Si", 0.2611, 0.9823, 0.9957], ["Si", 0.9772, 0.7825, 0.9989], ["Si", 0.2657, 0.4811, 0.0023], ["Si", 0.4774, 0.2751, 0.9959], ["Si", 0.7651, 0.9895, 0.0058], ["Si", 0.49, 0.7788, 0.002], ["Si", 0.7737, 0.4768, 0.0035], ["O", 0.8816, 0.3819, 0.4477], ["O", 0.5411, 0.033, 0.4769], ["O", 0.1537, 0.7998, 0.8703], ["La", 0.895, 0.3825, 0.5302], ["O", 0.5448, 0.278, 0.6433], ["La", 0.6, 0.9235, 0.9111], ["O", 0.8792, 0.8824, 0.5653], ["O", 0.031, 0.7542, 0.952], ["La", 0.7962, 0.5919, 0.8919], ["O", 0.6748, 0.6513, 0.6107], ["O", 0.2179, 0.3261, 0.8713], ["O", 0.8639, 0.0116, 0.7821], ["La", 0.0706, 0.3957, 0.9131], ["O", 0.0159, 0.2086, 0.9552], ["La", 0.8916, 0.6045, 0.6274], ["O", 0.4931, 0.4784, 0.4846], ["La", 0.416, 0.415, 0.8955], ["O", 0.8279, 0.2636, 0.6951], ["La", 0.0839, 0.9715, 0.7749], ["O", 0.8617, 0.8028, 0.658], ["La", 0.1168, 0.1055, 0.5391], ["O", 0.1682, 0.4042, 0.6435], ["O", 0.6908, 0.4067, 0.5601], ["O", 0.1599, 0.9085, 0.566], ["O", 0.2357, 0.7322, 0.4859], ["O", 0.8725, 0.8921, 0.9874], ["O", 0.4424, 0.1633, 0.842], ["La", 0.888, 0.1924, 0.8246], ["O", 0.8394, 0.3827, 0.7699], ["O", 0.4338, 0.9207, 0.604], ["O", 0.1751, 0.628, 0.8077], ["O", 0.7276, 0.5109, 0.9564], ["O", 0.0152, 0.0231, 0.7032], ["O", 0.6195, 0.1119, 0.5659], ["La", 0.768, 0.0117, 0.5164], ["La", 0.6159, 0.6668, 0.7076], ["La", 0.9239, 0.5911, 0.7659], ["O", 0.6279, 0.4232, 0.8822], ["O", 0.3837, 0.879, 0.4463], ["O", 0.3613, 0.6158, 0.8894], ["La", 0.227, 0.3938, 0.7956], ["O", 0.0145, 0.5906, 0.8698], ["La", 0.7543, 0.8366, 0.8111], ["O", 0.4285, 0.6032, 0.6624], ["O", 0.5268, 0.0915, 0.7629], ["O", 0.8855, 0.3603, 0.8799], ["La", 0.3727, 0.7303, 0.8249], ["La", 0.6657, 0.878, 0.6127], ["O", 0.7506, 0.6063, 0.8196], ["La", 0.012, 0.7673, 0.5257], ["Si", 0.5581, 0.1093, 0.8143], ["La", 0.2633, 0.7419, 0.933], ["O", 0.9908, 0.9742, 0.4839], ["O", 0.3729, 0.3836, 0.9853], ["La", 0.278, 0.0436, 0.8651], ["La", 0.2328, 0.5582, 0.6945], ["O", 0.3393, 0.0964, 0.5381], ["O", 0.8203, 0.0952, 0.8866], ["La", 0.7549, 0.2267, 0.6141], ["La", 0.6785, 0.6388, 0.5325], ["O", 0.1212, 0.3572, 0.5556], ["La", 0.3041, 0.7554, 0.6186], ["La", 0.2802, 0.4867, 0.5192], ["O", 0.2074, 0.9935, 0.9472], ["La", 0.4719, 0.2589, 0.7146], ["Si", 0.0821, 0.6974, 0.8416], ["La", 0.4017, 0.9221, 0.7249], ["O", 0.7268, 0.2277, 0.4795], ["O", 0.0843, 0.7004, 0.6188], ["O", 0.5446, 0.7509, 0.9554], ["O", 0.2869, 0.9248, 0.7954], ["O", 0.8748, 0.365, 0.99], ["O", 0.5932, 0.8709, 0.6872], ["O", 0.1362, 0.1327, 0.4523], ["O", 0.6408, 0.6288, 0.4487], ["O", 0.0518, 0.5207, 0.4806], ["La", 0.7355, 0.2653, 0.9242], ["O", 0.1439, 0.2002, 0.7651], ["O", 0.8064, 0.7777, 0.4787], ["O", 0.5019, 0.7409, 0.7642], ["O", 0.4205, 0.4607, 0.8208], ["O", 0.1174, 0.1838, 0.6154], ["O", 0.6101, 0.8361, 0.5391], ["O", 0.8235, 0.5159, 0.6987], ["O", 0.3561, 0.106, 0.6836], ["O", 0.6694, 0.211, 0.8175], ["O", 0.9455, 0.3712, 0.6115], ["O", 0.3993, 0.8801, 0.886], ["Si", 0.7824, 0.384, 0.7208], ["O", 0.247, 0.7983, 0.6903], ["La", 0.0689, 0.2432, 0.7013], ["La", 0.7923, 0.9706, 0.71], ["O", 0.3747, 0.8778, 0.9904], ["O", 0.5218, 0.2419, 0.9478], ["O", 0.3338, 0.4078, 0.7311], ["O", 0.7913, 0.7584, 0.7437], ["O", 0.6344, 0.4058, 0.7279], ["La", 0.4071, 0.9003, 0.5286], ["La", 0.9654, 0.9568, 0.9081], ["La", 0.0268, 0.9092, 0.6357], ["O", 0.3039, 0.3008, 0.4745], ["O", 0.7017, 0.052, 0.9646], ["O", 0.0836, 0.4665, 0.7371], ["O", 0.7775, 0.8148, 0.8879], ["O", 0.9011, 0.1718, 0.5475], ["O", 0.8837, 0.6001, 0.55], ["La", 0.3981, 0.1387, 0.6106], ["O", 0.0606, 0.0518, 0.8487], ["O", 0.6003, 0.9768, 0.8347], ["Si", 0.0916, 0.3321, 0.6063], ["O", 0.9823, 0.7729, 0.8117], ["La", 0.514, 0.4776, 0.608], ["La", 0.5151, 0.2463, 0.512], ["La", 0.6262, 0.4289, 0.8088], ["O", 0.2039, 0.5293, 0.9582], ["O", 0.3847, 0.6208, 0.5656], ["O", 0.788, 0.04, 0.6409], ["O", 0.4018, 0.3486, 0.5636]]}, "definitions": "The barrier for holes is the channel's valence edge less the insulator's, and that for electrons is the insulator's conduction edge less the channel's. By our own rule, the glass's valence edge passes over one filled level for every 20 anions, which in oxides usually puts it 0.2 to 0.7 eV under the highest, and with nitrogen can put it further. Its conduction edge passes over up to as many empty levels that are spread over fewer than ten atoms.", "run_times": ["r²SCAN and HSE06 on the channel's crystal in our DFT code (8 atoms): 26 s on 16 vCPUs (Intel Xeon).", "melt, quench and vibrations of the glass with PET-MAD, 6 runs (97 atoms): 786 to 857 s each on 4 vCPUs (Intel Xeon).", "r²SCAN relaxation of the glass in our DFT code, 6 runs (97 atoms): 129 to 767 s each on 16 vCPUs (AMD EPYC, Intel Xeon).", "levels of the glass in our DFT code, once with HSE06 and twice with dielectric-dependent PBE0, 6 runs (97 atoms): 252 to 488 s each on 16 vCPUs (AMD EPYC, Intel Xeon).", "melt and quench of the insulator on the channel with PET-MAD, 10 runs (206 atoms): 1,014 to 1,780 s each on 16 vCPUs (AMD EPYC).", "r²SCAN relaxation of the stack in our DFT code, 10 runs (206 atoms): 138 to 245 s each on 16 vCPUs (AMD EPYC, Intel Xeon)."]}